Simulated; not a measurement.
{"formula": "K2Ca6Si4O15", "space_group": "P2/c", "property": "effective masses", "method": {"name": "r²SCAN without spin–orbit coupling or phonons, as the bare bands' conductivity masses, averaged over each edge's carriers at 300 K", "program": "The DFT code and BoltzTraP2 26.3.1", "known_error": "We have no test on bands as narrow as its holes', whose masses depend strongly on the functional, and whose real carriers often hop as small polarons, while in our tests the electrons' masses of 12 semiconductors were 8% off HSE06's."}, "notes": ["A carrier's mass is the harmonic mean over directions.", "The distance to the next band is the least at one k-point, among the states within 0.1 eV of the edge.", "The remaining notes are on the crystal's structure and ground state.", "The gap in r²SCAN is typically 20 to 30% too narrow, by our tests."], "structure": {"cell": {"a": 7.381, "b": 5.544, "c": 17.156, "beta": 90.33}, "sites": [["K", "4g", 0.0265, 0.2474, 0.417], ["Ca", "2e", 0, 0.7034, 0.25], ["Ca", "2f", 0.5, 0.6505, 0.25], ["Ca", "4g", 0.2455, 0.261, 0.5909], ["Ca", "4g", 0.4898, 0.2342, 0.4194], ["Si", "4g", 0.2241, 0.2114, 0.2369], ["Si", "4g", 0.2673, 0.2492, 0.9341], ["O", "2e", 0, 0.2574, 0.25], ["O", "4g", 0.0726, 0.252, 0.8876], ["O", "4g", 0.2464, 0.072, 0.7156], ["O", "4g", 0.2751, 0.0256, 0.9979], ["O", "4g", 0.2732, 0.3903, 0.1646], ["O", "4g", 0.2935, 0.4937, 0.9867], ["O", "4g", 0.3224, 0.3141, 0.3129], ["O", "4g", 0.4473, 0.2075, 0.8806]], "relaxed_in": "r²SCAN", "starting_structure": "a calculated one from the Open Quantum Materials Database"}, "values": {"electron_mass_mₑ": 0.49, "electron_masses_by_direction_mₑ": {"at 23° from a": 0.47, "along b": 0.48, "along [101]": 0.52}, "electron_density_of_states_mass_mₑ": 0.48, "effective_density_of_conduction_states_at_300_K_per_cm3": 8.3e+18, "conduction_bottom_at": "Γ", "distance_to_the_next_conduction_band_eV": 0.37, "hole_mass_mₑ": 7.8, "hole_masses_by_direction_mₑ": {"at 2° from a": 6.0, "along b": 8.3, "at 2° from the normal to the ab plane": 11}, "hole_density_of_states_mass_mₑ": 8.5, "effective_density_of_valence_states_at_300_K_per_cm3": 6.3e+20, "valence_top_at": "Γ", "distance_to_the_next_valence_band_eV": 0.0}, "ground_state": {"method": "r²SCAN", "program": "dft", "energy_above_hull_meV_per_atom": 0, "magnetic_order": "none"}, "run_times": {"this_property": ["r²SCAN single point with band energies, 7 runs (54 atoms, 12 k-points): from 10 s (bands at 1 k-point) to 1.8 min (bands at 162 k-points) on 16 vCPUs (AMD EPYC), summing to 7.2 min.", "BoltzTraP2, band interpolation and Boltzmann transport (54 atoms, 19 bands, 361 irreducible k-points): 13 s on 4 vCPUs (AMD EPYC).", "Together these used 1.9 vCPU-hours."]}}